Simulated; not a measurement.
{"formula": "TiGeSi", "space_group": "Cmcm", "property": "surface energy and work function", "of": {"face": "(0 0 1)", "termination": "half a plane of TiGeSi, with TiGeSi at 1.80 Å beneath it as cut"}, "method": {"name": "r²SCAN on a slab", "program": "dft", "known_error": "In our r²SCAN tests, work functions were 0.2 eV too low on average and up to 0.7 (37 faces of 16 crystals), and five elements' mean surface energies within 21% of measurement; compounds' are untested."}, "notes": ["The surface stress is rough: in our test on one face of a metal, it went from 0.8 to 1.9 N/m with the mesh and the thickness.", "The cut leaves half of one plane on each side, and a face that ends in a whole plane can have very different values.", "The slab is bare and stoichiometric. A learned potential (PET-OMat) chose its cut and starting positions, from which r²SCAN relaxed it. A reconstruction may have been missed, and no other thickness was tried."], "structure": {"cell": {"a": 3.575, "b": 14.085, "c": 3.608}, "sites": [["Ti", "4c", 0, 0.1088, 0.25], ["Ge", "4c", 0, 0.4366, 0.25], ["Si", "4c", 0, 0.7499, 0.25]], "relaxed_in": "r²SCAN", "starting_structure": "a calculated one from the Alexandria database", "slab": {"atoms": 48, "thickness_A": 14.4, "surface_cell": {"a": 3.58, "b": 14.09, "gamma": 90.0}}}, "values": {"surface_energy_J_per_m2": 1.52, "work_function_eV": 4.57, "tensile_surface_stress_averaged_over_directions_N_per_m": 2.4, "outer_atoms_move_out_from_slab_middle_A": {"Ti": -0.17, "Si": -0.13, "Ge": 0.16}}, "ground_state": {"method": "r²SCAN", "program": "dft", "energy_above_hull_meV_per_atom": 56, "magnetic_order": "none"}, "notes_on_the_results": {"notes": ["The cut breaks 15.9 Ti–Ge (2.62 Å), 7.9 Si–Si (2.54 Å), 7.9 Ti–Si (2.69 Å) and 4.0 Ge–Ge (2.54 Å) bonds per nm², besides 11.9 Ge–Si (3.18 to 3.19 Å) contacts, for the two new faces together.", "Another cut of this face gives 1.44 J/m²."]}, "run_times": {"this_property": ["The learned potential PET-OMat, first guess at the structure, which DFT may not use (6 atoms): 6 s on 4 vCPUs (AMD EPYC).", "The learned potential PET-OMat, screening and relaxations of candidate slabs, 3 runs (at most 112 atoms): from 33 s (1 face) to 2.7 min (13 faces) on 16 vCPUs (AMD EPYC), summing to 3.9 min.", "r²SCAN relaxation in a fixed cell (12 atoms, 110 k-points, cell with vacuum, 4 steps): 32 s on 4 vCPUs (Intel Xeon 6975P-C).", "r²SCAN relaxation in a fixed cell, 3 runs (cell with vacuum): from 36 s (30 atoms, 50 k-points, 5 steps) to 1.7 min (48 atoms, 33 k-points, 6 steps) on 16 vCPUs (AMD EPYC), summing to 2.9 min.", "r²SCAN single point, 2 runs: 30 s (6 atoms, 2,400 k-points) and 31 s (12 atoms, 240 k-points, cell with vacuum) on 4 vCPUs.", "r²SCAN single point, 6 runs: from 17 s (6 atoms, 2,304 k-points) to 2.0 min (48 atoms, 64 k-points, cell with vacuum) on 16 vCPUs (AMD EPYC), summing to 4.5 min.", "Together these used 3.1 vCPU-hours.", "These runs were for 4 cuts of its faces together."]}}